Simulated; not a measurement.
{"formula": "HgAlBr4", "space_group": "P-1", "property": "spin–orbit splittings at the band edges", "method": {"name": "r²SCAN with spin–orbit coupling", "program": "dft", "known_error": "In our tests on 11 semiconductors with no atom heavier than tellurium, r²SCAN's split-off energies were typically 5% under the measured ones (in Carrier and Wei, arXiv:cond-mat/0403409), while its gaps are usually too narrow, and its spin splittings have had only one test against measurement (Sakano et al., arXiv:1205.3005)."}, "notes": ["The bands, and so the gap, were made self-consistent with spin–orbit coupling, with no atom moved.", "The crystal has an inversion, which with time reversal keeps every level twofold, so no band's spins are split.", "Coordinates of k are in the reciprocal axes of the conventional cell.", "The remaining notes are on the crystal's structure and ground state.", "In a crystal of molecules, the gap in r²SCAN+rVV10 was typically 35 to 45% narrower than by G₀W₀ in our tests."], "caution": "The crystal's structure or ground state is in some doubt; see the notes after the results.", "values": {"r²SCAN_gap_without_the_coupling_eV": 2.71, "r²SCAN_gap_with_the_coupling_eV": 2.67, "valence_top_at": "near k = (0.38, 0.17, 0.21)", "conduction_bottom_at": "zone-boundary point k = (0, 0, 0.5)", "valence_spin_splitting_meV": 0, "valence_spin_splitting_coefficient_α_eV_Å": 0, "conduction_spin_splitting_meV": 0, "conduction_spin_splitting_coefficient_α_eV_Å": 0}, "structure": {"cell": {"a": 6.634, "b": 6.785, "c": 9.673, "alpha": 77.24, "beta": 84.81, "gamma": 60.18}, "sites": [["Hg", "2i", 0.0888, 0.0416, 0.3803], ["Al", "2i", 0.3448, 0.4295, 0.2572], ["Br", "2i", 0.0212, 0.7803, 0.1773], ["Br", "2i", 0.3302, 0.1381, 0.1666], ["Br", "2i", 0.3398, 0.3283, 0.4994], ["Br", "2i", 0.3246, 0.5604, 0.8247]], "relaxed_in": "r²SCAN+rVV10", "starting_structure": "a calculated one from the Open Quantum Materials Database"}, "ground_state": {"method": "r²SCAN+rVV10", "program": "dft", "energy_above_hull_meV_per_atom": 0, "magnetic_order": "none"}, "notes_on_the_results": {"notes": ["Without the coupling, neither edge is a threefold level that lies clear of the other bands, so no split-off energy is given.", "The remaining notes are on the crystal's structure and ground state.", "The crystal's relaxation moved far from the starting structure."]}, "run_times": {"this_property": ["r²SCAN single point (12 atoms, 32 k-points): 9 s on 4 vCPUs (Intel Xeon).", "r²SCAN single point (12 atoms, 120 k-points): 9 s on 16 vCPUs (Intel Xeon).", "r²SCAN single point with band energies, 2 runs (12 atoms, 32 k-points): 8 s (bands at 103 k-points) and 10 s (bands at 52 k-points) on 16 vCPUs.", "r²SCAN single point with band energies (12 atoms, 32 k-points, bands at 15 k-points): 15 s on 4 vCPUs (Intel Xeon).", "r²SCAN+SOC single point with band energies (12 atoms, 32 k-points, with a search for the band edges over many further k-points): 16 s on 16 vCPUs (AMD EPYC).", "Together these used 13 vCPU-minutes."]}}